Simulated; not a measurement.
{"formula": "NaLiHSiB3O8", "space_group": "P2_1/c", "property": "the elastic constants, and the bulk, shear and Young's moduli, in HSE06+D3", "method": {"name": "small strains in HSE06, starting from the crystal as relaxed in HSE06+D3", "program": "dft", "run_in": "HSE06+D3", "as_run": ["The DFT code strained the relaxed crystal in HSE06+D3. Its stresses are corrected for a coarse k-mesh by runs of r²SCAN+rVV10."], "in_general": "The crystal is relaxed in HSE06, with D3 dispersion if its ground state is in HSE06+D3 or has layers, chains or molecules, and strained slightly along each independent direction, in its magnetic order. Each cell's atoms are relaxed on a coarse k-mesh, and r²SCAN's change of stress on a fine one corrects for that, except in magnetic, correlated or nearly gapless insulators. The moduli are Hill's means at 0 K. The DFT code relaxes the crystal and each strained cell's atoms, and gives the stresses. Our own scripts combine them and fit the constants."}, "notes": ["The DFT code strained the relaxed crystal in HSE06+D3. Its stresses are corrected for a coarse k-mesh by runs of r²SCAN+rVV10."], "values": {"bulk_modulus_in_HSE06+D3_in_GPa": 57, "shear_modulus_in_HSE06+D3_in_GPa": 39, "Young's_modulus_in_HSE06+D3_in_GPa": 95}, "structure": {"cell": {"a": 6.7, "b": 13.711, "c": 7.616, "beta": 124.11}, "sites": [["Na", "4e", 0.0262, 0.0078, 0.2415], ["Li", "4e", 0.4597, 0.1999, 0.1291], ["H", "4e", 0.3101, 0.6155, 0.0513], ["Si", "4e", 0.0422, 0.7475, 0.7067], ["B", "4e", 0.2335, 0.1508, 0.6853], ["B", "4e", 0.3176, 0.6494, 0.5818], ["B", "4e", 0.4647, 0.0045, 0.7149], ["O", "4e", 0.0285, 0.1529, 0.7082], ["O", "4e", 0.1229, 0.6577, 0.3585], ["O", "4e", 0.1883, 0.2223, 0.5236], ["O", "4e", 0.2487, 0.0509, 0.6185], ["O", "4e", 0.2746, 0.7154, 0.7081], ["O", "4e", 0.3171, 0.5457, 0.6439], ["O", "4e", 0.454, 0.1724, 0.8846], ["O", "4e", 0.4678, 0.5924, 0.1645]], "relaxed_in": "HSE06+D3", "starting_structure": "a measured one from the Crystallography Open Database"}, "notes_on_the_results": {"notes": ["Elastic constants in GPa (atoms relaxed under strains of about 1%, x along a and y in the plane of a and b): C₁₁ = 127, C₁₂ = 27.5, C₁₃ = 7.4, C₂₂ = 112, C₂₃ = 41.0, C₃₃ = 132, C₄₄ = 35.3, C₅₅ = 45.1, C₆₆ = 31.4, C₁₅ = 3.5, C₂₅ = 2.5, C₃₅ = 16.5, C₄₆ = 13.4.", "A polycrystal, by Hill's mean: bulk modulus 57.4 GPa, shear modulus 39.0 GPa, Young's modulus 95.4 GPa, Poisson's ratio 0.22.", "Held at HSE06+D3's lattice and not its own, and with its atoms relaxed, r²SCAN+rVV10 gives a bulk modulus of 61.0 GPa and a shear modulus of 38.3 GPa."]}, "run_times": {"this_calculation": ["r²SCAN+rVV10 relaxation in a fixed cell for the elastic constants, 9 runs (60 atoms, 40 k-points): from 34 s to 1.9 min (both of those: 7 steps) on 16 vCPUs, summing to 11 min.", "HSE06+D3 relaxation in a fixed cell for the elastic constants, 8 runs (60 atoms, 6 k-points): from 26 s (6 steps) to 91 s (5 steps) on 16 vCPUs, summing to 7.0 min.", "r²SCAN+rVV10 single point for the elastic constants, 4 runs (60 atoms, 6 k-points): 9 s each on 4 vCPUs (AMD EPYC), summing to 36 s.", "r²SCAN+rVV10 single point for the elastic constants, 12 runs (60 atoms): from 4 s (6 k-points) to 29 s (40 k-points) on 16 vCPUs, summing to 2.8 min.", "Together these used 5.5 vCPU-hours."]}}